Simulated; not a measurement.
{"formula": "WSe2", "space_group": "R3m", "property": "point defect", "of": {"defect": "interstitial W"}, "method": {"name": "DD-RSH-CAM supercell at one k-point, with the atoms held where r²SCAN+rVV10 left them after a search in PBEsol, and corrected for its size, with a higher spin's energy counted from its closed shell's by a second code", "program": "VASP 6.6.1, with our DFT code for the band gap and the permittivities, our DFT code for the energy of a higher spin against its closed shell, and pydefect 0.10.1 for the correction", "known_error": "This sort of defect wasn't checked systematically, but donors' levels deeper than 0.1 eV were 0.4 eV from measured ones on average, and anion vacancies' 0.2 eV. None of those checks against measurement had a state whose energy was counted from its closed shell's by a second code, as one is here."}, "notes": ["Charges from +4 to 0 were calculated, in a supercell of 48 atoms whose images lie 10.1 Å apart. There, at one mean-value k-point, away from Γ, VASP relaxed 21 defect structures with PBEsol, and then, with r²SCAN+rVV10, the best at each charge that the defect held. A relaxation stops, often at its first step in the second functional, once it is predicted to gain under 4 meV more in the first or 8 meV in the second, and that gain is counted. One that runs out of steps may have up to 50 meV left. The size correction (after Kumagai and Oba) uses a static permittivity of 6.3 to 14.6 by axis.", "The remaining notes are on the crystal's structure and ground state.", "The gap in r²SCAN+rVV10 is typically 20 to 30% too narrow, by our tests.", "With spin–orbit coupling a gap in r²SCAN+rVV10 is usually too narrow, so it needn't be nearer the real one than the gap without."], "values": {"host_band_gap_eV": 1.54, "stable_charges": [3, 2, 1, 0], "further_charges_may_be_stable": true, "transition_levels": [{"charges": "+3/+2", "above_valence_band_eV": 0.07, "below_conduction_band_eV": 1.47}, {"charges": "+2/+1", "above_valence_band_eV": 0.55, "below_conduction_band_eV": 0.99}, {"charges": "+1/0", "above_valence_band_eV": 1.08, "below_conduction_band_eV": 0.47}]}, "structure": {"cell": {"a": 3.302, "c": 19.741}, "sites": [["W", "3a", 0, 0, 0], ["Se", "3a", 0, 0, 0.2491], ["Se", "3a", 0, 0, 0.4177]], "relaxed_in": "r²SCAN+rVV10", "starting_structure": "a calculated one from the Alexandria database"}, "ground_state": {"method": "r²SCAN+rVV10", "program": "our DFT code", "energy_above_hull_meV_per_atom": 0, "magnetic_order": "none"}, "notes_on_the_results": {"notes": ["VASP then ran DD-RSH-CAM on four of the defect's structures and on the perfect cell, with the atoms held. Those are the states that were stable in r²SCAN or might become so, with any other spin that lay lowest in PBEsol but that neither of the two could hold, and the hybrid hasn't tested any other charge. The valence-band top is the perfect cell's highest level, moved by r²SCAN's step from its k-point to the true top, and the gap of 1.5 eV is DD-RSH-CAM's by our DFT code. These values leave out spin–orbit coupling, which narrows the ground state's gap by 0.15 eV. DD-RSH-CAM's share of exact exchange falls from 100% at short range to 9% at long range, which is the inverse of the crystal's electronic permittivity, and is half way between at 0.4 Å. Where a band edge is made of d levels whose shell isn't full, DD-RSH-CAM's gap can be far too wide: by 1 to 3 eV in the monoxides from MnO to NiO (Liu et al., 2020, J. Phys.: Condens. Matter 32, 015502). In our tests it is 0.7 eV too wide in TiO₂, whose shell is empty, and in LiCoO₂, whose cobalt has no moment, it is 6.5 eV where HSE06 gives 4.2.", "As the Fermi level rises through the gap, the defect's charge goes from +3 to +2, then +1, then 0. (+3/+2) lies 0.07 eV above the valence-band top and 1.47 eV below the conduction-band bottom. (+2/+1) lies 0.55 eV above the valence-band top and 0.99 eV below the conduction-band bottom. (+1/0) lies 1.08 eV above the valence-band top and 0.47 eV below the conduction-band bottom. No negative state was found to be stable in the gap.", "Counting from the valence-band top, the study from r²SCAN+rVV10's energies, in HSE06's gap of 1.5 eV, has (+2/+1) at 0.39 eV; (+1/0) at 0.88 eV. That puts (+2/+1) 1.16 eV and (+1/0) 0.66 eV below HSE06's conduction-band bottom.", "At a charge of +3, with three unpaired electrons and 72% of the atoms' spin on one W, it has 6 Se at 2.51 to 2.60 Å. At a charge of +2, with two unpaired electrons and 60% of the atoms' spin on one W, it has 6 Se at 2.47 to 2.61 Å. At a charge of +1, with one unpaired electron and 55% of the atoms' spin on one W, it has 6 Se at 2.45 to 2.61 Å. At a charge of 0, it has 6 Se at 2.43 to 2.63 Å and 1 W at 2.94 Å.", "Where a closed shell's last filled and first empty orbitals lay close in energy and were at least partly localised, our DFT code relaxed it in r²SCAN+rVV10 both without spin and as a triplet. For the charge of +2, where they lay 0.61 eV apart, the triplet was then relaxed in VASP too, and there it lies 0.02 eV higher than the closed shell. So the spin at +2 is unsure in r²SCAN+rVV10. For the charge of 0, where they lay 0.53 eV apart, the triplet puts an electron into the conduction band, and so isn't counted as a state of the defect; its total energy is 0.24 eV higher than the closed shell's. Our DFT code then ran DD-RSH-CAM on both spins, each held at its own structure in r²SCAN+rVV10. The higher spin's energy is VASP's for the closed shell plus our DFT code's difference, and its atoms' spins are our DFT code's, by Hirshfeld's partition. In DD-RSH-CAM the triplet at +2 is 0.02 eV lower than the closed shell, and takes its place. That is too near for DD-RSH-CAM to settle the spin. In DD-RSH-CAM the triplet at 0 puts a carrier into a band. At the closed shell's structure instead, the triplet puts a carrier into a band. No state with opposed spins and no net moment was sought.", "Where W has a partly filled d or f shell, its levels are less sure, since its structures and spins come from semilocal functionals, and a hybrid too can misplace such a shell. No run was made at a negative charge, since the search stops where PBEsol shows no level of the defect's own for more electrons, so such a state isn't ruled out. That near the valence-band top, and at so high a charge, (+3/+2) may not lie in the gap at all, given the error of the correction for the cell's size.", "Each charge's spin was chosen at a k-point that splits degenerate levels, and in PBEsol unless another came close there or a triplet was run as above, so a higher one may be the true one. Only its likeliest places were calculated, so a lower one may have been missed. Only the nearest neighbours are listed, so longer bonds may be left out."]}, "run_times": {"this_property": ["Our DFT code, r²SCAN DFPT permittivity and Born charges with their ground state (3 atoms, 256 k-points, further k-points of its own for the field's response): 20 s on 4 vCPUs (AMD EPYC).", "Our DFT code, RPA@r²SCAN dielectric matrix at one q-point with its ground state (3 atoms, 16 k-points, 558 empty bands, 150 eV screening cutoff): 12 s on 4 vCPUs (Intel Xeon).", "Our DFT code, DD-RSH-CAM single point (3 atoms, 256 k-points): 24 s on 16 vCPUs (Intel Xeon).", "Our DFT code, DD-RSH-CAM's screened stand-in single point with band energies (3 atoms, 256 k-points, bands at 4 k-points): 30 s on 16 vCPUs (AMD EPYC).", "Our DFT code, r²SCAN single point, 2 runs (3 atoms): 5 s (196 k-points) and 8 s (722 k-points) on 4 vCPUs (AMD EPYC).", "Our DFT code, r²SCAN single point with band energies, 4 runs (3 atoms): from 5 s (196 k-points, bands at 26 k-points) to 8 s (196 k-points, bands at 112 k-points) on 4 vCPUs (AMD EPYC), summing to 24 s.", "Our DFT code, HSE06 single point with band energies (3 atoms, 256 k-points, bands at 4 k-points): 21 s on 16 vCPUs (AMD EPYC).", "Our DFT code, r²SCAN DFPT Γ-point phonons, permittivity and Born charges with their ground state (3 atoms, 256 k-points, further k-points of its own for the field's response): 15 s on 4 vCPUs (AMD EPYC).", "pydefect, finite-size charge corrections, 27 runs: 2 to 4 s each on 4 vCPUs, summing to 66 s.", "Our DFT code, r²SCAN+rVV10 relaxation of a supercell's atoms, to compare its spins, 4 runs (49 atoms, 1 k-point): from 50 s (2 steps) to 6.0 min (spin-polarised, 3 steps) on 4 vCPUs (Intel Xeon), summing to 12 min.", "Our DFT code, DD-RSH-CAM single point of a supercell, to compare its spins, 5 runs (49 atoms, 1 k-point): from 91 s to 29 min (spin-polarised) on 4 vCPUs (Intel Xeon), summing to 48 min.", "Its runs, timed or not, include those on the perfect crystal, and the semilocal search for the defect's structures."]}}